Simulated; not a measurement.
{"formula": "HfCu2Zn3", "space_group": "P6_3/mmc", "property": "orbital make-up of the electronic states", "method": {"name": "r²SCAN, with Löwdin's projections of the states", "program": "our DFT code", "known_error": "In our tests on 61 crystals, our DFT code and VASP agreed within 0.05 eV on a centre and 1 point on a share nine times in ten, but another choice of orbitals often changes a share by 10 to 60% of itself, and typically moves a centre by 0.1 eV, or by 0.3 for an early metal's d and 0.7 for a metal's p."}, "notes": ["Our DFT code projects the states on free atoms' orbitals, made orthogonal by Löwdin's method, and our own script averages over energy, so counts and shares are approximate.", "A shell's centre is the mean energy of the middle 80% of its filled states, over all its element's atoms, and its marks are the means around their 10% and 90% points. Its count includes its share of the bonds, so a formally empty shell has one too.", "In our tests against measurement (in arXiv:1505.05245 and arXiv:2007.11150), r²SCAN put the d states of Zn and Cd 1.6 to 3.2 eV too high.", "Energies are from the Fermi level, and states are counted down to −12 eV, or −17 for Hf 5d and Zn 3d. A shell may have gaps between its marks, so its centre is a mean and needn't be a level. Weight in a distant band can pull a mark far out, and the centre too.", "Densities of states are of both spins, and are converged to about 5%, except beside narrow peaks and in dips. Those at the Fermi level are averaged over about 0.1 eV, so beside a steep edge they take in its tail.", "These states are calculated without spin–orbit coupling, which would split Hf 5d."], "caution": "Some of these results are doubtful; see the notes after them.", "structure": {"cell": {"a": 4.155, "c": 11.578}, "sites": [["Hf", "2b", 0, 0, 0.25], ["Cu", "4f", "1/3", "2/3", 0.1378], ["Zn", "2a", 0, 0, 0], ["Zn", "4f", "1/3", "2/3", 0.5912]], "relaxed_in": "r²SCAN", "starting_structure": "a calculated one from the Alexandria database"}, "values": {"filled_shells": {"Hf 5d": {"electrons_per_atom": 3.7, "centre_eV": -2.33, "lower_mark_eV": -5.9, "upper_mark_eV": -0.3}, "Cu 3d": {"electrons_per_atom": 9.7, "centre_eV": -3.54, "lower_mark_eV": -4.4, "upper_mark_eV": -2.7}, "Zn 3d": {"electrons_per_atom": 10.0, "centre_eV": -7.57, "lower_mark_eV": -8.1, "upper_mark_eV": -7.1}}, "states_at_the_fermi_level_per_eV_per_atom": 0.36, "mean_states_per_eV_per_atom_in_ranges_from_the_fermi_level": {"−1.5 to 0 eV": 0.42, "−0.3 to 0 eV": 0.37, "0 to 0.3 eV": 0.34, "0 to 1.5 eV": 0.33}, "shares_at_the_fermi_level_percent": {"Hf 5d": 51, "Cu 3d": 7, "Zn 3d": 1, "the rest": 40}, "states_at_the_fermi_level_per_eV_per_atom_of_its_element": {"Hf 5d": 1.09, "Cu 3d": 0.08, "Zn 3d": 0.01}}, "ground_state": {"method": "r²SCAN", "program": "our DFT code", "energy_above_hull_meV_per_atom": 44, "magnetic_order": "none"}, "notes_on_the_results": {"notes": ["Within 1.5 eV of the Fermi level the density of states, per eV and atom and averaged over about 0.1 eV, is highest (0.55) at −0.60 eV. Within 1.5 eV of the Fermi level it is lowest (0.21) at +0.85 eV.", "The rest of the states lies in shells that aren't named, such as most elements' outer s, or in no orbital, as between the atoms. At the Fermi level it is so large that the named shells are a poor description. Most metals' empty p shells aren't projected on, so their neighbours' counts and shares take in part of that weight."]}, "run_times": {"this_property": ["Our DFT code, r²SCAN single point with density of states (12 atoms, 300 k-points, 1,944-point k-mesh for the density of states): 15 s on 16 vCPUs (AMD EPYC)."]}}